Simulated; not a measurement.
{"formula": "Ba2Sr3As4", "space_group": "P2_1/c", "property": "point defect", "of": {"defect": "As vacancy", "site": ["As", "4e", 0.003, 0.1085, 0.6097]}, "method": {"name": "HSE06 supercell at one k-point, with the atoms held where r²SCAN+rVV10 left them after a search in PBEsol, and corrected for its size", "program": "VASP 6.6.1, with our DFT code for the band gap and the permittivities, and pydefect 0.10.1 for the correction", "known_error": "This sort of defect wasn't checked systematically, but donors' levels deeper than 0.1 eV were 0.3 eV from measured ones on average, and anion vacancies' 0.5 eV."}, "caution": "Some of these results are doubtful; see the notes after them.", "values": {"host_band_gap_eV": 1.29, "stable_charges": null, "transition_levels": [{"charges": "+1/-1", "above_valence_band_eV": null, "below_conduction_band_eV": null}, {"charges": "-1/-2", "above_valence_band_eV": null, "below_conduction_band_eV": null}]}, "structure": {"cell": {"a": 8.911, "b": 8.352, "c": 8.284, "beta": 114.13}, "sites": [["Ba", "4e", 0.3058, 0.1785, 0.4529], ["Sr", "2a", 0, 0, 0], ["Sr", "4e", 0.2854, 0.6516, 0.288], ["As", "4e", 0.003, 0.1085, 0.6097], ["As", "4e", 0.3954, 0.5349, 0.6785]], "relaxed_in": "r²SCAN+rVV10", "starting_structure": "a guess, made by putting other elements into another crystal's structure, and relaxing or resizing it with learned potentials"}, "ground_state": {"method": "r²SCAN+rVV10", "program": "our DFT code", "energy_above_hull_meV_per_atom": 0, "magnetic_order": "none"}, "notes_on_the_results": {"notes": ["Charges from +3 to −3 were calculated, in a supercell of 54 atoms whose images lie 11.8 Å apart. There, at one k-point, VASP relaxed 15 defect structures with PBEsol, and then, with r²SCAN+rVV10, the best at each charge that the defect held. A relaxation stops, often at its first step in the second functional, once it is predicted to gain under 4 meV more in the first or 8 meV in the second, and that gain is counted. One that runs out of steps may have up to 50 meV left. The size correction (after Kumagai and Oba) uses a static permittivity of 18 to 21 by axis. Of two sites it is on the one that is lowest at a charge of +1, by 0.66 eV in PBEsol. Its other charges were started only there, and on another site its levels may differ.", "VASP then ran HSE06 on four of the defect's structures and on the perfect cell, with the atoms held. Those are the states that were stable in r²SCAN or might become so, and the hybrid hasn't tested any other charge. The valence-band top is the perfect cell's highest level, moved by r²SCAN's step from its k-point to the true top, and the gap of 1.3 eV is HSE06's by our DFT code.", "The study in r²SCAN has these doubts. At a charge of −1, but for the move of the conduction-band bottom to HSE06's, electrons are bound hardly more deeply than in the perfect crystal, if at all, and may lie on the host. So that charge isn't counted. Whether a charge more negative than +1 is stable isn't known, since that turns on an energy that this method can't give. The hybrid ran only on its structures, so a level beside a charge of −1 isn't settled here either.", "As the Fermi level rises through the gap, the defect's charge seems to go from +1 to −1, then −2. (+1/−1) isn't settled: at a charge of 0, its electron might trap itself in so polar a crystal, and no distortion that would trap it was calculated. Whatever that state's energy, the charges +1 and −1 cross 0.83 eV above the valence-band top and 0.46 eV below the conduction-band bottom, so the donor level is at least that deep. The charge of −1 may not be stable at all, since the state at a charge of 0 may lie lower. (−1/−2) isn't settled, and came out 1.16 eV above the valence-band top and 0.13 eV below the conduction-band bottom.", "Counting from the valence-band top, the study from r²SCAN+rVV10's energies, in the same gap, has (+1/−1) unsettled at 0.76 eV; (−1/−2) at 1.09 eV. Not all of that study's levels are settled.", "At a charge of +1, its nearest As (at first 2.55 Å away) moves about 0.1 Å inwards. At a charge of −1, its nearest As (at first 2.55 Å away) moves about 0.15 Å inwards. At a charge of −2, with one unpaired electron and 60% of the atoms' spin on one Ba, one As and three Sr, its nearest As (at first 2.55 Å away) moves about 0.1 Å outwards.", "So near the conduction-band bottom, and at so high a charge, (−1/−2) may not lie in the gap at all, given the error of the correction for the cell's size.", "The remaining notes are on the crystal's structure and ground state.", "At its size, the gap in r²SCAN+rVV10 is typically 20 to 40% too narrow, by our tests, and can be under half the real one."]}, "run_times": {"this_property": ["Our DFT code, r²SCAN single point (18 atoms, 16 k-points): 13 s on 4 vCPUs (Intel Xeon).", "Our DFT code, r²SCAN single point (18 atoms, 72 k-points): 20 s on 16 vCPUs (Intel Xeon).", "Our DFT code, r²SCAN single point with band energies, 4 runs (18 atoms, 16 k-points): from 10 s (bands at 20 k-points) to 20 s (bands at 55 k-points) on 16 vCPUs (Intel Xeon), summing to 61 s.", "Our DFT code, r²SCAN single point with band energies, 3 runs (18 atoms): from 24 s (16 k-points, bands at 5 k-points) to 43 s (36 k-points, bands at 4 k-points) on 4 vCPUs (Intel Xeon), summing to 92 s.", "Our DFT code, HSE06 single point with band energies (18 atoms, 36 k-points, bands at 7 k-points): 10 min on 32 vCPUs (Intel Xeon).", "Our DFT code, r²SCAN DFPT Γ-point phonons, permittivity and Born charges with their ground state (18 atoms, 40 k-points, 192-point k-mesh for the field's response in a reduced basis): 27 min on 16 vCPUs (Intel Xeon).", "pydefect, finite-size charge corrections, 20 runs: 2 to 3 s each on 4 vCPUs (AMD EPYC), summing to 43 s.", "Its runs, timed or not, include those on the perfect crystal, and the semilocal search for the defect's structures."]}}